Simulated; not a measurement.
{"formula": "SnTa3S8", "space_group": "P6_3mc", "property": "optical response and colour of a metal", "method": {"name": "r²SCAN", "program": "dft", "known_error": "In our tests on 21 metals, its reflectance near 633 nm missed the measured one by 4 percentage points in the median, but by 19 to 28 in copper, TiN and AuAl₂, and in an earlier test by 38 in VN."}, "notes": ["The spectrum is that of independent particles, without local fields or spin–orbit coupling. The free electrons' damping isn't calculated, but taken as 0.1 eV. The transitions between bands are smeared by 0.1 eV, and their lifetimes, which would smooth peaks and dips, are left out.", "A reflectance is a flat surface's at normal incidence, and the colour is that of its mirror reflection in daylight. They and ε are means over polarisations. The film is free-standing and has that mean ε, and the sunlight is AM1.5G. The sphere is far smaller than the wavelength, and a value for a range is a mean over photon energy. The dip is the lowest clear local minimum from 390 to 750 nm, and its place is only rough.", "The lowest plasmon is taken as the first energy at which ε₁ rises through zero with an ε₂ under 2, or under 5 if that zero is sharp. The strongest peak of energy loss can lie far higher. Over 8 eV ε₁ often grazes zero, so the plasmon can be many eV wide, and another zero could have counted. Its energy hasn't been tested against measurement."], "values": {"unscreened_plasma_energy_of_free_electrons_eV": 2.2, "least_unscreened_plasma_energy_over_polarisations_eV": 0.93, "polarisation_of_plasmon_and_onset": "across c", "lowest_plasmon_eV": 20.21, "interband_onset_eV": null, "reflectance_percent": {"450 nm": 39, "550 nm": 30, "633 nm": 32, "650 nm": 32}, "permittivity_at_633_nm": {"ε1": 5.1, "ε2": 8.3}, "dip_in_reflectance": {"wavelength_nm": 540, "reflectance_percent": 30}, "interband_ε2": {"0.5 eV": 22, "0.75 eV": 17, "1 eV": 9.8, "1.25 eV": 10, "1.5 eV": 12, "2 eV": 8.2, "3 eV": 6.8, "5 eV": 5.3}, "colour_CIELAB": {"L*": 63, "a*": 3, "b*": -7, "C*": 8}, "sunlight_absorbed_by_an_opaque_piece_percent": 62, "daylight_through_a_10_nm_film_percent": 47, "width_of_hyperbolic_range_eV": 0.07, "absorption_of_a_small_sphere_in_water_um2_per_um3": {"400 to 700 nm": 18, "700 to 1350 nm": 9.0}, "mean_interband_ε2_from_800_to_2500_nm": 14}, "structure": {"cell": {"a": 6.99, "c": 12.741}, "sites": [["Sn", "2b", "1/3", "2/3", 0], ["Ta", "6c", 0.1651, 0.8349, 0.2479], ["S", "2a", 0, 0, 0.1307], ["S", "2b", "1/3", "2/3", 0.3607], ["S", "6c", 0.1602, 0.8398, 0.856], ["S", "6c", 0.5011, 0.4989, 0.6344]], "relaxed_in": "r²SCAN", "starting_structure": "a calculated one from the Alexandria database"}, "ground_state": {"method": "r²SCAN", "program": "dft", "energy_above_hull_meV_per_atom": 59, "magnetic_order": "none"}, "notes_on_the_results": {"notes": ["The free electrons' plasma energy is 2.20 eV (2.6 across c and 0.9 along c). The plasmon is given for light polarised across c, where the crystal conducts best. That polarisation's ε₁ first rises through zero at 0.46 eV, but with an ε₂ of 27 that is too damped to count as a plasmon. The lowest zero that is sharp, or has little loss, is the plasmon at 20.21 eV.", "Up to 8 eV, the mean ε₂ of the transitions between bands has local peaks of 29 at 0.6 eV, 11 at 2.6 eV and 9.9 at 6.4 eV. For light polarised across c, the ε₂ of the transitions between bands is already over 1 at 0.3 eV, the lowest energy that is looked at, so no onset is given. A clear window, in which it stays under 1 just above the plasmon, is looked for only where the plasmon lies under 5 eV.", "At 633 nm, depending on the polarisation, it reflects 35% across c and 26% along c, a contrast of 9 points.", "Between 0.5 and 5 eV, a small sphere of it in water absorbs with its most prominent peak at 3.12 eV, where its cross-section for each volume is 33 μm² per μm³ and ε is 0.51 + 6.4i for the polarisation that absorbs most. The sphere's plasmon needs ε₁ near −3.5 and a small ε₂.", "From 0.3 eV, the lowest energy that is looked at, to 0.37 eV the crystal is hyperbolic: ε₁ is negative for one polarisation and positive for another, and in both larger in size than ε₂. The loss matters least at 0.31 eV, where ε is −53 + 35i across c and 15 + 4.7i along c. Its upper end is set by the negative ε₁, and just beyond it ε is −22 + 23i across c."]}, "run_times": {"this_property": ["r²SCAN single point with independent-particle optics (24 atoms, 196 k-points, 285 bands, k·p interpolation between the k-points): 49 s on 16 vCPUs (AMD EPYC)."]}}